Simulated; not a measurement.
{"formula": "CuCd2F8", "space_group": "C2/m", "property": "Bader charges", "method": {"name": "r²SCAN, with Bader's analysis of the density", "program": "our DFT code", "known_error": "In our tests on over 100 crystals, our DFT code's and VASP's mean charges of an element differed by 0.01 e in the median, and by about 0.3 e at most, in perchlorates, where our DFT code's match a calculation with all the electrons."}, "notes": ["Sites are numbered by element in the order of the structure's list, and are given only where an element's atoms differ by 0.05 e or more.", "A Bader charge is not an oxidation state: in a salt it's usually smaller, and in an alloy it also counts how the atoms share the space.", "Our own script averages the atoms' charges, and gives any maximum of the density on a bond between two like atoms of a non-metal or metalloid to those atoms.", "The remaining notes are on the crystal's structure and ground state.", "r²SCAN can choose the wrong magnetic order, or give one to a crystal that really has none."], "caution": "The crystal's structure or ground state is in some doubt; see the notes after the results.", "values": {"mean_charges_e": {"Cu": 1.83, "Cd": 1.59, "F": -0.63}, "charges_of_unlike_sites_e": {"F1": -0.54, "F2": -0.72, "F3": -0.62}, "mean_basin_volumes_Å3": {"Cu": 6.5, "Cd": 13.1, "F": 12.9}}, "structure": {"cell": {"a": 9.227, "b": 7.071, "c": 4.416, "beta": 109.48}, "sites": [["Cu", "2a", 0, 0, 0], ["Cd", "4i", 0.338, 0, 0.6453], ["F", "4i", 0.1175, 0, 0.7595], ["F", "4i", 0.4078, 0, 0.1945], ["F", "8j", 0.1327, 0.1804, 0.2611]], "relaxed_in": "r²SCAN", "starting_structure": "a calculated one from the Alexandria database"}, "ground_state": {"method": "r²SCAN", "program": "our DFT code", "energy_above_hull_meV_per_atom": 37, "magnetic_order": "antiferromagnetic"}, "notes_on_the_results": {"notes": ["The remaining notes are on the crystal's structure and ground state.", "Without a U, the gap in r²SCAN of a compound with moments on an open d shell can be several times too narrow."]}, "run_times": {"this_property": ["Our DFT code, r²SCAN single point with Bader charges (22 atoms, 144 k-points, spin-polarised): 36 s on 16 vCPUs (Intel Xeon)."]}}